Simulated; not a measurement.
{"formula": "Rb3CuSe2", "space_group": "R-3c", "property": "refractive index and optical absorption", "method": {"name": "r²SCAN+rVV10 by independent particles, moved to HSE06's gap, without excitons, local fields, phonons or spin–orbit coupling", "program": "dft", "known_error": "In our tests on 54 crystals with direct gaps over 1.2 eV, it missed the refractive index measured below the gap by 3% on average, while Abbe numbers were about a quarter too high, and absorption near the edge was often only half the measured."}, "notes": ["The onsets share the error of HSE06's gap. In our tests on 80 compounds of Cu or Ag, HSE06 missed the measured gap by 0.35 eV on average, and was usually too narrow.", "The remaining notes are on the crystal's structure and ground state.", "r²SCAN+rVV10 puts Cu's and Ag's filled d levels too high, so such a compound's gap is typically 0.6 to 1.1 eV too narrow, and can close."], "caution": "Some of these results are doubtful; see the notes after them.", "values": {"refractive_index_at_long_wavelengths": 1.88, "electronic_permittivity": 3.54, "refractive_index_at_589_nm": 1.97, "refractive_index_at_589_nm_by_polarisation": {"across c": 1.9, "along c": 2.1}, "birefringence_at_long_wavelengths": 0.169, "birefringence_at_589_nm": 0.204, "abbe_number": 14, "onset_of_direct_absorption_at_1_per_μm_eV": 3.7, "onset_above_band_gap_eV": 0.85, "onset_of_direct_absorption_at_10_per_μm_eV": 4.1, "direct_absorption_at_589_nm_per_μm": 0, "efficiency_of_an_ideal_solar_cell_0.5_μm_thick_by_direct_absorption_percent": 1.1}, "structure": {"cell": {"a": 9.266, "c": 17.988}, "sites": [["Rb", "18e", 0.2837, 0, 0.25], ["Cu", "6b", 0, 0, 0], ["Se", "12c", 0, 0, 0.1245]], "relaxed_in": "r²SCAN+rVV10", "starting_structure": "a calculated one from the Open Quantum Materials Database"}, "ground_state": {"method": "r²SCAN+rVV10", "program": "dft", "energy_above_hull_meV_per_atom": 0, "magnetic_order": "none"}, "notes_on_the_results": {"notes": ["Every transition is moved up by 0.77 eV, which makes the least direct gap 2.85 eV, as in HSE06. That is also its band gap.", "The transition across r²SCAN+rVV10's least direct gap, at Γ, is forbidden or nearly so: its Kane energy 2|p|²/m is under 0.01 eV. The first transition at that point whose mean Kane energy is 1 eV or more lies 1.04 eV higher.", "Direct absorption that is under 1 per μm, but can still matter in a thick piece, begins at the least direct gap of 2.85 eV.", "Some polarisation reaches 1 per μm at 3.59 eV, and at 3.90 eV all of them do, a spread of 0.31 eV. By axis, it is first reached at 3.59 eV across c and 3.90 eV along c.", "Up to 10 eV, the mean ε₂, smoothed by 0.1 eV, has peaks of 4.9 at 4.4 eV and 5.0 at 5.5 eV.", "Sunlight (AM1.5G) offers 2.7 mA/cm² above the band gap of 2.85 eV, of which a film 500 nm thick on a mirror, with no reflection at its front, absorbs 0.5. With only the radiative loss of a perfect absorber with that gap, a film's efficiency would be 1.1%.", "Spin–orbit coupling, which is left out, narrows the band gap by 0.08 eV, and may move the onsets by as much."]}, "run_times": {"this_property": ["HSE06 single point with band energies (12 atoms, 3×3×3 k-mesh, bands at 3 k-points): 26 s on 16 vCPUs (AMD EPYC).", "r²SCAN+rVV10 single point with independent-particle optics (12 atoms, 50 k-points, 154 bands, k·p interpolation between the k-points): 75 s on 4 vCPUs (Intel Xeon).", "r²SCAN+rVV10 single point with independent-particle optics (12 atoms, 50 k-points, 1 k-point for the optics, 26 empty bands): 44 s on 4 vCPUs (Intel Xeon).", "Together these used 15 vCPU-minutes."]}}